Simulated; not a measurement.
{"formula": "Ag2AuAl", "space_group": "P4/nmm", "property": "optical response and colour of a metal", "method": {"name": "r²SCAN", "program": "dft", "known_error": "In our tests on 21 metals, its reflectance near 633 nm missed the measured one by 4 percentage points in the median, but by 19 to 28 in copper, TiN and AuAl₂, and in an earlier test by 38 in VN."}, "notes": ["The spectrum is that of independent particles, without local fields or spin–orbit coupling. The free electrons' damping isn't calculated, but taken as 0.1 eV. The transitions between bands are smeared by 0.1 eV, and their lifetimes, which would smooth peaks and dips, are left out.", "A reflectance is a flat surface's at normal incidence, and the colour is that of its mirror reflection in daylight. They and ε are means over polarisations. The film is free-standing and has that mean ε, and the sunlight is AM1.5G. The sphere is far smaller than the wavelength, and a value for a range is a mean over photon energy. The dip is the lowest clear local minimum from 390 to 750 nm, and its place is only rough.", "r²SCAN puts the filled d bands of Ag and Au too high, so any transitions from them begin too low, in a true metal by some tenths of an eV.", "The lowest plasmon is taken as the first energy at which ε₁ rises through zero with an ε₂ under 2, or under 5 if that zero is sharp."], "values": {"unscreened_plasma_energy_of_free_electrons_eV": 7.33, "least_unscreened_plasma_energy_over_polarisations_eV": 6.87, "polarisation_of_plasmon_and_onset": "none, as they are those of the mean ε", "lowest_plasmon_eV": null, "interband_onset_eV": null, "reflectance_percent": {"450 nm": 73, "550 nm": 72, "633 nm": 72, "650 nm": 72}, "permittivity_at_633_nm": {"ε1": -15, "ε2": 17}, "dip_in_reflectance": {"wavelength_nm": 630, "reflectance_percent": 72}, "interband_ε2": {"0.5 eV": 54, "0.75 eV": 31, "1 eV": 37, "1.25 eV": 31, "1.5 eV": 19, "2 eV": 16, "3 eV": 6.1, "5 eV": 3.4}, "plasmonic_quality_−ε1/ε2_at_633_nm": 0.88, "colour_CIELAB": {"L*": 88, "a*": -2, "b*": 0, "C*": 2}, "sunlight_absorbed_by_an_opaque_piece_percent": 23, "daylight_through_a_10_nm_film_percent": 23, "width_of_hyperbolic_range_eV": 0.0, "absorption_of_a_small_sphere_in_water_um2_per_um3": {"400 to 700 nm": 17, "700 to 1350 nm": 2.9}, "mean_interband_ε2_from_800_to_2500_nm": 33}, "structure": {"origin_choice": 2, "cell": {"a": 4.292, "c": 7.252}, "sites": [["Ag", "2a", 0.75, 0.25, 0], ["Ag", "2c", 0.25, 0.25, 0.257], ["Au", "2c", 0.25, 0.25, 0.7112], ["Al", "2b", 0.75, 0.25, 0.5]], "relaxed_in": "r²SCAN", "starting_structure": "a calculated one from the Alexandria database"}, "ground_state": {"method": "r²SCAN", "program": "dft", "energy_above_hull_meV_per_atom": 44, "magnetic_order": "none"}, "notes_on_the_results": {"notes": ["The free electrons' plasma energy is 7.33 eV (7.5 across c and 6.9 along c). The mean ε₁ first rises through zero at 6.02 eV, but with an ε₂ of 3.2 that is too damped to count as a plasmon. With such a loss a zero counts only if its width is under a fifth of its energy, and this one's width is more than that energy. The mean ε has no plasmon up to 22 eV.", "The mean ε₂ of the transitions between bands is already over 1 at 0.3 eV, the lowest energy that is looked at, so no onset is given.", "At 633 nm, depending on the polarisation, it reflects 69% across c and 77% along c, a contrast of 8 points.", "Between 0.5 and 5 eV, a small sphere of it in water absorbs with its most prominent peak at 4.92 eV, where its cross-section for each volume is 118 μm² per μm³ and ε is −2.6 + 4.0i for the polarisation that absorbs most. The sphere's plasmon needs ε₁ near −3.5 and a small ε₂.", "From 5.86 eV to 7.65 eV, ε₁ is negative for one polarisation and positive for another. But to count as hyperbolic it has to be larger in size than ε₂ in both, and no such range is 0.05 eV wide. Within that stretch it comes nearest at 6.04 eV, where ε is 0.30 + 3.3i across c and −0.56 + 3.1i along c."]}, "run_times": {"this_property": ["r²SCAN single point with independent-particle optics (8 atoms, 432 k-points, 103 bands, k·p interpolation between the k-points): 61 s on 4 vCPUs (AMD EPYC)."]}}